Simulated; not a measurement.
{"formula": "YTiPt6", "space_group": "P4/mmm", "property": "phonon-limited electrical resistivity", "method": {"name": "Harmonic phonons and their coupling to the electrons by linear response in r²SCAN, without spin–orbit coupling, and then the Boltzmann equation, whose result our own script scales to the converged plasma energy", "program": "dft", "known_error": "In our tests it gave 0.35 to 1.6 times the measured resistivities of 37 compounds, and typically 0.85 times."}, "notes": ["The mesh of phonons stands for a supercell 11 Å wide. The electrons' smearing of 0.4 eV, with which the phonons were calculated, can hide a weak charge-density wave. For the sums over the Fermi surface, the phonons and their coupling were interpolated onto a much denser mesh.", "The resistivity that is given without an axis is the inverse of the conductivity's mean over directions, the mean free path is a mean too, and the plasma energy a root mean square.", "Spin–orbit coupling is left out, which may matter with Pt.", "In our tests on 20 superconductors, λ in r²SCAN was typically 1.5 times the value inferred from experiment."], "structure": {"cell": {"a": 4.009, "c": 8.015}, "sites": [["Y", "1a", 0, 0, 0], ["Ti", "1b", 0, 0, 0.5], ["Pt", "1c", 0.5, 0.5, 0], ["Pt", "1d", 0.5, 0.5, 0.5], ["Pt", "4i", 0, 0.5, 0.2664]], "relaxed_in": "r²SCAN", "starting_structure": "a calculated one from the Alexandria database"}, "values": {"resistivity_300K_microohm_cm": 17, "resistivity_by_axis_300K_microohm_cm": {"a": 17, "c": 16}, "resistivity_rise_300K_percent_per_K": 0.35, "resistivity_77K_microohm_cm": 3.1, "resistivity_of_8nm_wire_along_best_of_three_axes_300K_microohm_cm": 29, "current_weighted_mean_free_path_300K_nm": 19, "drude_lifetime_300K_fs": 23, "electronic_thermal_conductivity_by_wiedemann_franz_300K_W_per_m_K": 44, "plasma_energy_eV": 3.6, "plasma_energy_by_axis_eV": {"a": 3.6, "c": 3.6}, "root_mean_square_fermi_speed_1e6_m_per_s": 0.43, "states_of_both_spins_at_fermi_level_per_eV_per_atom": 0.43, "electron_phonon_coupling_lambda": 0.2, "transport_electron_phonon_coupling": 0.19, "phonon_energy_below_which_half_of_the_transport_coupling_lies_meV": 13, "phonon_energy_below_which_half_of_the_resistivity_at_77K_lies_meV": 12}, "ground_state": {"method": "r²SCAN", "program": "dft", "energy_above_hull_meV_per_atom": 0, "magnetic_order": "none"}, "notes_on_the_results": {"notes": ["In μΩ cm, the resistivity is 1207 times the transport coupling, λ_tr, over the square of the plasma energy in eV, times 0.97 for how fully 300 K excites the phonons, and times 0.94 for the rest: the current favours the states that scatter least, and the bands change within kT of the Fermi level. The rise with temperature and the value at 77 K are by Ziman's formula, which at 77 K lay 10 to 80% above the full Boltzmann equation in our tests.", "The wire is a square one along c, the best of three directions at right angles, whose walls scatter every electron diffusely. Wires in other directions may differ: in our two tests on cubic metals, they gave up to 7% more in NiAl, and about twice as much in ReO₃.", "The mean free path isn't scaled to the converged plasma energy, and its convergence with the mesh for the Fermi surface wasn't checked. With an eighth of the points on the mesh for the Fermi surface, the resistivity comes out within 1%, and changes by up to 3% along single directions, and the wire's differs by 2%. The full mesh's density of states is within 3% of the converged one. The phonons' own mesh wasn't refined. At q = (0, 0, 0.5), q = (0.5, 0, 0.5) and q = (0.5, 0.5, 0.5) in the reciprocal axes of the cell that is given, where a distortion would double the primitive cell, the phonons are merely interpolated, so an instability there could be missed."]}, "run_times": {"this_property": ["r²SCAN single point, 2 runs (8 atoms): 7 s (64 k-points) and 24 s (648 k-points) on 4 vCPUs (Intel Xeon).", "r²SCAN relaxation (8 atoms, 294 k-points, 4 steps): 20 s on 4 vCPUs (Intel Xeon).", "r²SCAN DFPT electron–phonon coupling with its ground state, Boltzmann resistivity and Eliashberg equations (8 atoms, 216 k-points, 8-point q-mesh, 4,096-point fine k- and q-mesh): 26 min on 60 vCPUs (Intel Xeon).", "Together these used 27 vCPU-hours."]}}